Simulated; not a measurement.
{"series": "Core levels after adsorption of SiMe3(OEt) on amorphous SiO₂", "what_changes": "how the surface is ended", "about": "These values are gathered from the members' own records, and the series may have further members that aren't given here. A pair of members is compared in the methods that have both. The methods disagree on it if two put it in opposite orders, each by more than any stated margin, and it's otherwise too close to tell if one is within that margin. Signs are counted likewise. A percentage is null where the mean size is within the margin. Agreement between methods doesn't show that they're right.", "quantities": [{"quantity": "Si 2p3/2 binding energy from the clean face's vacuum level, in eV", "methods_and_checks": ["Plane-wave PAW DFT in VASP 6.6.1, as the difference of total energies with and without a core hole, corrected on a surface for the hole's periodic images. Each functional takes the same structure, which r²SCAN+rVV10 in our DFT code relaxed, mostly from a learned potential's proposal. Each element's binding energies are tied to one measured line, so the functionals' agreement on their size shows little, and it's their changes between members that test them. The runs have a frozen core, and on our test molecules r²SCAN's 2p shifts of Al, Si, P and S were on average 6 to 7% larger than all-electron PySCF's, by up to 0.6 eV, and some metals' were off by as large a share or more. A small shift whose initial- and final-state parts nearly cancel can be off by a larger one. A member with unlike atoms of an element gives the sort that its note names. Unless the quantity names an element, that atom can be of another element from one member to the next, as the one that binds comes first. Outside metals each face has its own zero, its vacuum level, so a change of binding energy between faces includes that of their potentials, and spectra wouldn't show it as it stands. Members can differ in their site and coverage, and their own records have the known errors."], "members": [{"member": "amorphous SiO₂ with 4.1 OH per nm²", "note": "2p3/2 of Si in SiMe3(OEt) (which has no bond to the surface), bonded to O and 3 C; its sort is unchecked against measurements", "r²SCAN": 106.11, "HSE06": 106.13, "PBEsol": 106.04}, {"member": "dried amorphous SiO₂, with strained, exposed Si and 1.4 free OH per nm²", "note": "2p3/2 of Si in SiMe3(OEt), bonded to O and 3 C; its sort is unchecked against measurements", "r²SCAN": 107.54, "HSE06": 107.58, "PBEsol": 107.46}], "agreement": {"margin": 0.1, "all methods": {"on_each_member's_sign": {"agree": 2, "disagree": 0}, "on_each_pair's_order": {"agree": 1, "disagree": 0}}, "HSE06 against r²SCAN": {"on_each_member's_sign": {"agree": 2, "disagree": 0}, "on_each_pair's_order": {"agree": 1, "disagree": 0}, "mean_difference": 0.03, "mean_absolute_difference_as_percent_of_the_mean_size": 0.0, "mean_absolute_difference_in_changes_between_members_as_percent_of_their_mean_size": 1.4}, "PBEsol against r²SCAN": {"on_each_member's_sign": {"agree": 2, "disagree": 0}, "on_each_pair's_order": {"agree": 1, "disagree": 0}, "mean_difference": -0.075, "mean_absolute_difference_as_percent_of_the_mean_size": 0.1, "mean_absolute_difference_in_changes_between_members_as_percent_of_their_mean_size": 0.7}}}, {"quantity": "shift from free SiMe3(OEt)'s Si bonded to O and 3 C, in eV", "methods_and_checks": ["Plane-wave PAW DFT in VASP 6.6.1, as the difference of total energies with and without a core hole, corrected on a surface for the hole's periodic images. Each functional takes the same structure, which r²SCAN+rVV10 in our DFT code relaxed, mostly from a learned potential's proposal. Each element's binding energies are tied to one measured line, so the functionals' agreement on their size shows little, and it's their changes between members that test them. The runs have a frozen core, and on our test molecules r²SCAN's 2p shifts of Al, Si, P and S were on average 6 to 7% larger than all-electron PySCF's, by up to 0.6 eV, and some metals' were off by as large a share or more. A small shift whose initial- and final-state parts nearly cancel can be off by a larger one. A member with unlike atoms of an element gives the sort that its note names. Unless the quantity names an element, that atom can be of another element from one member to the next, as the one that binds comes first. Outside metals each face has its own zero, its vacuum level, so a change of binding energy between faces includes that of their potentials, and spectra wouldn't show it as it stands. Members can differ in their site and coverage, and their own records have the known errors."], "members": [{"member": "amorphous SiO₂ with 4.1 OH per nm²", "note": "2p3/2 of Si in SiMe3(OEt) (which has no bond to the surface), bonded to O and 3 C; counted from free SiMe3(OEt)'s Si bonded to O and 3 C; its sort is unchecked against measurements", "r²SCAN": -0.13, "HSE06": -0.14, "PBEsol": -0.19}, {"member": "dried amorphous SiO₂, with strained, exposed Si and 1.4 free OH per nm²", "note": "2p3/2 of Si in SiMe3(OEt), bonded to O and 3 C; counted from free SiMe3(OEt)'s Si bonded to O and 3 C; its sort is unchecked against measurements", "r²SCAN": 1.29, "HSE06": 1.31, "PBEsol": 1.23}], "agreement": {"margin": 0.1, "all methods": {"on_each_member's_sign": {"agree": 2, "disagree": 0}, "on_each_pair's_order": {"agree": 1, "disagree": 0}}, "HSE06 against r²SCAN": {"on_each_member's_sign": {"agree": 2, "disagree": 0}, "on_each_pair's_order": {"agree": 1, "disagree": 0}, "mean_difference": 0.005, "mean_absolute_difference_as_percent_of_the_mean_size": 2.1, "mean_absolute_difference_in_changes_between_members_as_percent_of_their_mean_size": 2.1}, "PBEsol against r²SCAN": {"on_each_member's_sign": {"agree": 2, "disagree": 0}, "on_each_pair's_order": {"agree": 1, "disagree": 0}, "mean_difference": -0.06, "mean_absolute_difference_as_percent_of_the_mean_size": 8.5, "mean_absolute_difference_in_changes_between_members_as_percent_of_their_mean_size": 0.0}}}, {"quantity": "O 1s binding energy from the clean face's vacuum level, in eV", "methods_and_checks": ["Plane-wave PAW DFT in VASP 6.6.1, as the difference of total energies with and without a core hole, corrected on a surface for the hole's periodic images. Each functional takes the same structure, which r²SCAN+rVV10 in our DFT code relaxed, mostly from a learned potential's proposal. Each element's binding energies are tied to one measured line, so the functionals' agreement on their size shows little, and it's their changes between members that test them. The runs have a frozen core, and on our test molecules r²SCAN's 2p shifts of Al, Si, P and S were on average 6 to 7% larger than all-electron PySCF's, by up to 0.6 eV, and some metals' were off by as large a share or more. A small shift whose initial- and final-state parts nearly cancel can be off by a larger one. A member with unlike atoms of an element gives the sort that its note names. Unless the quantity names an element, that atom can be of another element from one member to the next, as the one that binds comes first. Outside metals each face has its own zero, its vacuum level, so a change of binding energy between faces includes that of their potentials, and spectra wouldn't show it as it stands. Members can differ in their site and coverage, and their own records have the known errors."], "members": [{"member": "amorphous SiO₂ with 4.1 OH per nm²", "note": "1s of O in SiMe3(OEt) (which has no bond to the surface), bonded to C and Si; its sort is unchecked against measurements", "r²SCAN": 537.58, "HSE06": 537.53, "PBEsol": 537.63}, {"member": "dried amorphous SiO₂, with strained, exposed Si and 1.4 free OH per nm²", "note": "1s of O in SiMe3(OEt), bonded to C and Si, and to Si of the surface; its sort is unchecked against measurements", "r²SCAN": 539.59, "HSE06": 539.59, "PBEsol": 539.61}], "agreement": {"margin": 0.1, "all methods": {"on_each_member's_sign": {"agree": 2, "disagree": 0}, "on_each_pair's_order": {"agree": 1, "disagree": 0}}, "HSE06 against r²SCAN": {"on_each_member's_sign": {"agree": 2, "disagree": 0}, "on_each_pair's_order": {"agree": 1, "disagree": 0}, "mean_difference": -0.025, "mean_absolute_difference_as_percent_of_the_mean_size": 0.0, "mean_absolute_difference_in_changes_between_members_as_percent_of_their_mean_size": 2.5}, "PBEsol against r²SCAN": {"on_each_member's_sign": {"agree": 2, "disagree": 0}, "on_each_pair's_order": {"agree": 1, "disagree": 0}, "mean_difference": 0.035, "mean_absolute_difference_as_percent_of_the_mean_size": 0.0, "mean_absolute_difference_in_changes_between_members_as_percent_of_their_mean_size": 1.5}}}, {"quantity": "shift from free SiMe3(OEt)'s O bonded to C and Si, in eV", "methods_and_checks": ["Plane-wave PAW DFT in VASP 6.6.1, as the difference of total energies with and without a core hole, corrected on a surface for the hole's periodic images. Each functional takes the same structure, which r²SCAN+rVV10 in our DFT code relaxed, mostly from a learned potential's proposal. Each element's binding energies are tied to one measured line, so the functionals' agreement on their size shows little, and it's their changes between members that test them. The runs have a frozen core, and on our test molecules r²SCAN's 2p shifts of Al, Si, P and S were on average 6 to 7% larger than all-electron PySCF's, by up to 0.6 eV, and some metals' were off by as large a share or more. A small shift whose initial- and final-state parts nearly cancel can be off by a larger one. A member with unlike atoms of an element gives the sort that its note names. Unless the quantity names an element, that atom can be of another element from one member to the next, as the one that binds comes first. Outside metals each face has its own zero, its vacuum level, so a change of binding energy between faces includes that of their potentials, and spectra wouldn't show it as it stands. Members can differ in their site and coverage, and their own records have the known errors."], "members": [{"member": "amorphous SiO₂ with 4.1 OH per nm²", "note": "1s of O in SiMe3(OEt) (which has no bond to the surface), bonded to C and Si; counted from free SiMe3(OEt)'s O bonded to C and Si; its sort is unchecked against measurements", "r²SCAN": 0.24, "HSE06": 0.23, "PBEsol": 0.2}, {"member": "dried amorphous SiO₂, with strained, exposed Si and 1.4 free OH per nm²", "note": "1s of O in SiMe3(OEt), bonded to C and Si, and to Si of the surface; counted from free SiMe3(OEt)'s O bonded to C and Si; its sort is unchecked against measurements", "r²SCAN": 2.25, "HSE06": 2.29, "PBEsol": 2.18}], "agreement": {"margin": 0.1, "all methods": {"on_each_member's_sign": {"agree": 2, "disagree": 0}, "on_each_pair's_order": {"agree": 1, "disagree": 0}}, "HSE06 against r²SCAN": {"on_each_member's_sign": {"agree": 2, "disagree": 0}, "on_each_pair's_order": {"agree": 1, "disagree": 0}, "mean_difference": 0.015, "mean_absolute_difference_as_percent_of_the_mean_size": 2.0, "mean_absolute_difference_in_changes_between_members_as_percent_of_their_mean_size": 2.5}, "PBEsol against r²SCAN": {"on_each_member's_sign": {"agree": 2, "disagree": 0}, "on_each_pair's_order": {"agree": 1, "disagree": 0}, "mean_difference": -0.055, "mean_absolute_difference_as_percent_of_the_mean_size": 4.4, "mean_absolute_difference_in_changes_between_members_as_percent_of_their_mean_size": 1.5}}}, {"quantity": "C 1s binding energy from the clean face's vacuum level, in eV", "methods_and_checks": ["Plane-wave PAW DFT in VASP 6.6.1, as the difference of total energies with and without a core hole, corrected on a surface for the hole's periodic images. Each functional takes the same structure, which r²SCAN+rVV10 in our DFT code relaxed, mostly from a learned potential's proposal. Each element's binding energies are tied to one measured line, so the functionals' agreement on their size shows little, and it's their changes between members that test them. The runs have a frozen core, and on our test molecules r²SCAN's 2p shifts of Al, Si, P and S were on average 6 to 7% larger than all-electron PySCF's, by up to 0.6 eV, and some metals' were off by as large a share or more. A small shift whose initial- and final-state parts nearly cancel can be off by a larger one. A member with unlike atoms of an element gives the sort that its note names. Unless the quantity names an element, that atom can be of another element from one member to the next, as the one that binds comes first. Outside metals each face has its own zero, its vacuum level, so a change of binding energy between faces includes that of their potentials, and spectra wouldn't show it as it stands. Members can differ in their site and coverage, and their own records have the known errors."], "members": [{"member": "amorphous SiO₂ with 4.1 OH per nm²", "note": "1s of C in SiMe3(OEt) (which has no bond to the surface), bonded to 3 H and Si; its sort is unchecked against measurements", "r²SCAN": 289.46, "HSE06": 289.47, "PBEsol": 289.47}, {"member": "dried amorphous SiO₂, with strained, exposed Si and 1.4 free OH per nm²", "note": "1s of C in SiMe3(OEt), bonded to 3 H and Si; the mean of 1 at 289.90 and 2 at 290.59 in r²SCAN; its sort is unchecked against measurements", "r²SCAN": 290.36, "HSE06": 290.4, "PBEsol": 290.36}], "agreement": {"margin": 0.1, "all methods": {"on_each_member's_sign": {"agree": 2, "disagree": 0}, "on_each_pair's_order": {"agree": 1, "disagree": 0}}, "HSE06 against r²SCAN": {"on_each_member's_sign": {"agree": 2, "disagree": 0}, "on_each_pair's_order": {"agree": 1, "disagree": 0}, "mean_difference": 0.025, "mean_absolute_difference_as_percent_of_the_mean_size": 0.0, "mean_absolute_difference_in_changes_between_members_as_percent_of_their_mean_size": 3.3}, "PBEsol against r²SCAN": {"on_each_member's_sign": {"agree": 2, "disagree": 0}, "on_each_pair's_order": {"agree": 1, "disagree": 0}, "mean_difference": 0.005, "mean_absolute_difference_as_percent_of_the_mean_size": 0.0, "mean_absolute_difference_in_changes_between_members_as_percent_of_their_mean_size": 1.1}}}, {"quantity": "shift from free SiMe3(OEt)'s C bonded to 3 H and Si, in eV", "methods_and_checks": ["Plane-wave PAW DFT in VASP 6.6.1, as the difference of total energies with and without a core hole, corrected on a surface for the hole's periodic images. Each functional takes the same structure, which r²SCAN+rVV10 in our DFT code relaxed, mostly from a learned potential's proposal. Each element's binding energies are tied to one measured line, so the functionals' agreement on their size shows little, and it's their changes between members that test them. The runs have a frozen core, and on our test molecules r²SCAN's 2p shifts of Al, Si, P and S were on average 6 to 7% larger than all-electron PySCF's, by up to 0.6 eV, and some metals' were off by as large a share or more. A small shift whose initial- and final-state parts nearly cancel can be off by a larger one. A member with unlike atoms of an element gives the sort that its note names. Unless the quantity names an element, that atom can be of another element from one member to the next, as the one that binds comes first. Outside metals each face has its own zero, its vacuum level, so a change of binding energy between faces includes that of their potentials, and spectra wouldn't show it as it stands. Members can differ in their site and coverage, and their own records have the known errors."], "members": [{"member": "amorphous SiO₂ with 4.1 OH per nm²", "note": "1s of C in SiMe3(OEt) (which has no bond to the surface), bonded to 3 H and Si; counted from free SiMe3(OEt)'s C bonded to 3 H and Si; its sort is unchecked against measurements", "r²SCAN": -0.3, "HSE06": -0.31, "PBEsol": -0.34}, {"member": "dried amorphous SiO₂, with strained, exposed Si and 1.4 free OH per nm²", "note": "1s of C in SiMe3(OEt), bonded to 3 H and Si; the mean of 1 at 0.18 and 2 at 0.81 in r²SCAN; counted from free SiMe3(OEt)'s C bonded to 3 H and Si (the one at 289.72 eV in r²SCAN, 1.86 Å from its heavy neighbour) and free SiMe3(OEt)'s C bonded to 3 H and Si; its sort is unchecked against measurements", "r²SCAN": 0.6, "HSE06": 0.61, "PBEsol": 0.54}], "agreement": {"margin": 0.1, "all methods": {"on_each_member's_sign": {"agree": 2, "disagree": 0}, "on_each_pair's_order": {"agree": 1, "disagree": 0}}, "HSE06 against r²SCAN": {"on_each_member's_sign": {"agree": 2, "disagree": 0}, "on_each_pair's_order": {"agree": 1, "disagree": 0}, "mean_difference": 0.0, "mean_absolute_difference_as_percent_of_the_mean_size": 2.2, "mean_absolute_difference_in_changes_between_members_as_percent_of_their_mean_size": 2.2}, "PBEsol against r²SCAN": {"on_each_member's_sign": {"agree": 2, "disagree": 0}, "on_each_pair's_order": {"agree": 1, "disagree": 0}, "mean_difference": -0.05, "mean_absolute_difference_as_percent_of_the_mean_size": 11.1, "mean_absolute_difference_in_changes_between_members_as_percent_of_their_mean_size": 2.2}}}, {"quantity": "shift from free SiMe3(OEt)'s C bonded to 2 H, O and C, in eV", "methods_and_checks": ["Plane-wave PAW DFT in VASP 6.6.1, as the difference of total energies with and without a core hole, corrected on a surface for the hole's periodic images. Each functional takes the same structure, which r²SCAN+rVV10 in our DFT code relaxed, mostly from a learned potential's proposal. Each element's binding energies are tied to one measured line, so the functionals' agreement on their size shows little, and it's their changes between members that test them. The runs have a frozen core, and on our test molecules r²SCAN's 2p shifts of Al, Si, P and S were on average 6 to 7% larger than all-electron PySCF's, by up to 0.6 eV, and some metals' were off by as large a share or more. A small shift whose initial- and final-state parts nearly cancel can be off by a larger one. A member with unlike atoms of an element gives the sort that its note names. Unless the quantity names an element, that atom can be of another element from one member to the next, as the one that binds comes first. Outside metals each face has its own zero, its vacuum level, so a change of binding energy between faces includes that of their potentials, and spectra wouldn't show it as it stands. Members can differ in their site and coverage, and their own records have the known errors."], "members": [{"member": "amorphous SiO₂ with 4.1 OH per nm²", "note": "1s of C in SiMe3(OEt) (which has no bond to the surface), bonded to 2 H, O and C; counted from free SiMe3(OEt)'s C bonded to 2 H, O and C; its sort is unchecked against measurements", "r²SCAN": -0.05, "HSE06": -0.05, "PBEsol": -0.1}, {"member": "dried amorphous SiO₂, with strained, exposed Si and 1.4 free OH per nm²", "note": "1s of C in SiMe3(OEt), bonded to 2 H, O and C; counted from free SiMe3(OEt)'s C bonded to 2 H, O and C; its sort is unchecked against measurements", "r²SCAN": 0.93, "HSE06": 0.99, "PBEsol": 0.84}], "agreement": {"margin": 0.1, "all methods": {"on_each_member's_sign": {"agree": 1, "disagree": 0, "too_close_to_tell": 1}, "on_each_pair's_order": {"agree": 1, "disagree": 0}}, "HSE06 against r²SCAN": {"on_each_member's_sign": {"agree": 1, "disagree": 0, "too_close_to_tell": 1}, "on_each_pair's_order": {"agree": 1, "disagree": 0}, "mean_difference": 0.03, "mean_absolute_difference_as_percent_of_the_mean_size": 6.1, "mean_absolute_difference_in_changes_between_members_as_percent_of_their_mean_size": 6.1}, "PBEsol against r²SCAN": {"on_each_member's_sign": {"agree": 1, "disagree": 0, "too_close_to_tell": 1}, "on_each_pair's_order": {"agree": 1, "disagree": 0}, "mean_difference": -0.07, "mean_absolute_difference_as_percent_of_the_mean_size": 14.3, "mean_absolute_difference_in_changes_between_members_as_percent_of_their_mean_size": 4.1}}}, {"quantity": "shift from free SiMe3(OEt)'s C bonded to 3 H and C, in eV", "methods_and_checks": ["Plane-wave PAW DFT in VASP 6.6.1, as the difference of total energies with and without a core hole, corrected on a surface for the hole's periodic images. Each functional takes the same structure, which r²SCAN+rVV10 in our DFT code relaxed, mostly from a learned potential's proposal. Each element's binding energies are tied to one measured line, so the functionals' agreement on their size shows little, and it's their changes between members that test them. The runs have a frozen core, and on our test molecules r²SCAN's 2p shifts of Al, Si, P and S were on average 6 to 7% larger than all-electron PySCF's, by up to 0.6 eV, and some metals' were off by as large a share or more. A small shift whose initial- and final-state parts nearly cancel can be off by a larger one. A member with unlike atoms of an element gives the sort that its note names. Unless the quantity names an element, that atom can be of another element from one member to the next, as the one that binds comes first. Outside metals each face has its own zero, its vacuum level, so a change of binding energy between faces includes that of their potentials, and spectra wouldn't show it as it stands. Members can differ in their site and coverage, and their own records have the known errors."], "members": [{"member": "amorphous SiO₂ with 4.1 OH per nm²", "note": "1s of C in SiMe3(OEt) (which has no bond to the surface), bonded to 3 H and C; counted from free SiMe3(OEt)'s C bonded to 3 H and C; its sort is unchecked against measurements", "r²SCAN": -0.21, "HSE06": -0.21, "PBEsol": -0.27}, {"member": "dried amorphous SiO₂, with strained, exposed Si and 1.4 free OH per nm²", "note": "1s of C in SiMe3(OEt), bonded to 3 H and C; counted from free SiMe3(OEt)'s C bonded to 3 H and C; its sort is unchecked against measurements", "r²SCAN": 0.54, "HSE06": 0.55, "PBEsol": 0.45}], "agreement": {"margin": 0.1, "all methods": {"on_each_member's_sign": {"agree": 2, "disagree": 0}, "on_each_pair's_order": {"agree": 1, "disagree": 0}}, "HSE06 against r²SCAN": {"on_each_member's_sign": {"agree": 2, "disagree": 0}, "on_each_pair's_order": {"agree": 1, "disagree": 0}, "mean_difference": 0.005, "mean_absolute_difference_as_percent_of_the_mean_size": 1.3, "mean_absolute_difference_in_changes_between_members_as_percent_of_their_mean_size": 1.3}, "PBEsol against r²SCAN": {"on_each_member's_sign": {"agree": 2, "disagree": 0}, "on_each_pair's_order": {"agree": 1, "disagree": 0}, "mean_difference": -0.075, "mean_absolute_difference_as_percent_of_the_mean_size": 20.0, "mean_absolute_difference_in_changes_between_members_as_percent_of_their_mean_size": 4.0}}}]}